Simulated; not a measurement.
{"formula": "Ba3CeTh2P6", "space_group": "C2/m", "property": "spin–orbit splittings at the band edges", "method": {"name": "r²SCAN with spin–orbit coupling", "program": "dft", "known_error": "In our tests on 11 semiconductors with no atom heavier than tellurium, r²SCAN's split-off energies were typically 5% under the measured ones (in Carrier and Wei, arXiv:cond-mat/0403409), while its gaps are usually too narrow, and its spin splittings have had only one test against measurement (Sakano et al., arXiv:1205.3005)."}, "notes": ["The bands, and so the gap, were made self-consistent with spin–orbit coupling, with no atom moved.", "The crystal has an inversion, which with time reversal keeps every level twofold, so no band's spins are split.", "Coordinates of k are in the reciprocal axes of the conventional cell.", "The remaining notes are on the crystal's structure and ground state.", "r²SCAN leaves the 4f electron of trivalent Ce at the Fermi level, which can make an insulator a metal. A partly filled 4f shell has several states in r²SCAN, and a calculation can end in one that is up to 0.1 eV per atom above the lowest."], "caution": "The crystal's structure or ground state is in some doubt; see the notes after the results.", "structure": {"cell": {"a": 7.454, "b": 12.909, "c": 7.744, "beta": 108.71}, "sites": [["Ba", "2a", 0, 0, 0], ["Ba", "4g", 0, 0.333, 0], ["Ce", "2d", 0, 0.5, 0.5], ["Th", "4h", 0, 0.1665, 0.5], ["P", "4i", 0.2399, 0, 0.7092], ["P", "8j", 0.2345, 0.335, 0.7089]], "relaxed_in": "r²SCAN+rVV10", "starting_structure": "a calculated one from the Alexandria database"}, "values": {"r²SCAN_gap_without_the_coupling_eV": 0.72, "r²SCAN_gap_with_the_coupling_eV": 0.69, "valence_top_at": "Γ", "conduction_bottom_at": "zone-boundary point k = (0.5, 0.5, −0.5)", "valence_spin_splitting_meV": 0, "valence_spin_splitting_coefficient_α_eV_Å": 0, "conduction_spin_splitting_meV": 0, "conduction_spin_splitting_coefficient_α_eV_Å": 0}, "ground_state": {"method": "r²SCAN+rVV10", "program": "dft", "energy_above_hull_meV_per_atom": 13, "magnetic_order": "none"}, "notes_on_the_results": {"notes": ["Without the coupling, neither edge is a threefold level that lies clear of the other bands, so no split-off energy is given.", "The remaining notes are on the crystal's structure and ground state.", "At its size, the gap in r²SCAN+rVV10 is typically 20 to 40% too narrow, by our tests, and can be under half the real one.", "Its Ce comes out tetravalent, with no moment, which is doubtful in a compound without N, O, F or Cl: in our tests Ce was trivalent in all 30 such compounds that had a gap and a measured structure, though most of their formulas ask for that. So the real crystal, if it exists, may have moments on Ce, and then a narrower gap or none, whatever the method's usual error."]}, "run_times": {"this_property": ["r²SCAN single point, 2 runs (12 atoms): 9 s (3×3×3 k-mesh) and 25 s (5×5×5 k-mesh) on 4 vCPUs (Intel Xeon).", "r²SCAN single point with band energies, 3 runs (12 atoms, 80 k-points): from 5 s (bands at 27 k-points) to 14 s (bands at 137 k-points) on 16 vCPUs, summing to 30 s.", "r²SCAN single point with band energies (12 atoms, 80 k-points, bands at 10 k-points): 20 s on 4 vCPUs (Intel Xeon).", "r²SCAN+SOC single point with band energies (12 atoms, 45 k-points, with a search for the band edges over many further k-points): 14 s on 16 vCPUs (AMD EPYC).", "Together these used 15 vCPU-minutes."]}}